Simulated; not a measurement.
{"formula": "Y2O3", "space_group": "Pnma", "property": "point defect", "of": {"defect": "C on O's site", "site": ["O", "4c", 0.1287, 0.25, 0.7806]}, "method": {"name": "DD-RSH-CAM supercell at one k-point, with the atoms held where r²SCAN left them after a search in PBEsol, and corrected for its size", "program": "VASP 6.6.1, with our DFT code for the band gap and the permittivities, and pydefect 0.10.1 for the correction", "known_error": "Four deep acceptors' levels were 0.4 to 1.2 eV deeper than measured."}, "notes": ["The remaining notes are on the crystal's structure and ground state.", "The gap in r²SCAN is typically 20 to 30% too narrow, by our tests."], "caution": "Some of these results are doubtful; see the notes after them.", "structure": {"cell": {"a": 5.975, "b": 3.315, "c": 12.926}, "sites": [["Y", "4c", 0.1822, 0.25, 0.198], ["Y", "4c", 0.2594, 0.25, 0.9492], ["O", "4c", 0.0255, 0.25, 0.3916], ["O", "4c", 0.1287, 0.25, 0.7806], ["O", "4c", 0.3614, 0.25, 0.5631]], "relaxed_in": "r²SCAN", "starting_structure": "a calculated one from the Materials Cloud three-dimensional crystals database, as copied in the data set Massive Atomic Diversity"}, "values": {"host_band_gap_eV": 5.38, "stable_charges": [4, 1, 0, -1, -2], "further_charges_may_be_stable": true, "transition_levels": [{"charges": "+4/+1", "above_valence_band_eV": 3.15, "below_conduction_band_eV": 2.23}, {"charges": "+1/0", "above_valence_band_eV": 3.64, "below_conduction_band_eV": 1.74}, {"charges": "0/-1", "above_valence_band_eV": 4.06, "below_conduction_band_eV": 1.32}, {"charges": "-1/-2", "above_valence_band_eV": 4.22, "below_conduction_band_eV": 1.16}]}, "ground_state": {"method": "r²SCAN", "program": "our DFT code", "energy_above_hull_meV_per_atom": 101, "magnetic_order": "none"}, "notes_on_the_results": {"notes": ["Charges from +4 to −2 were calculated, in a supercell of 120 atoms whose images lie 11.6 Å apart. There, at one mean-value k-point, away from Γ, VASP relaxed 25 defect structures with PBEsol, and then, with r²SCAN, the best at each charge that the defect held. A relaxation stops, often at its first step in the second functional, once it is predicted to gain under 4 meV more in the first or 8 meV in the second, and that gain is counted. One that runs out of steps may have up to 50 meV left. The size correction (after Kumagai and Oba) uses a static permittivity of 20 to 31 by axis. Of three sites it is on the one that is lowest at a charge of −2, by 0.34 and 0.78 eV in PBEsol. Its other charges were started only there, and on another site its levels may differ.", "VASP then ran DD-RSH-CAM on seven of the defect's structures and on the perfect cell, with the atoms held. Those are the states that were stable in r²SCAN or might become so, and the hybrid hasn't tested any other charge. The valence-band top is the perfect cell's highest level, moved by r²SCAN's step from its k-point to the true top, and the gap of 5.4 eV is DD-RSH-CAM's by our DFT code. DD-RSH-CAM's share of exact exchange falls from 100% at short range to 23% at long range, which is the inverse of the crystal's electronic permittivity, and is half way between at 0.3 Å.", "As the Fermi level rises through the gap, the defect's charge goes from +4 to +1, then 0, then −1, then −2. (+4/+1) lies 3.15 eV above the valence-band top and 2.23 eV below the conduction-band bottom. It takes more than one electron at once, but there the charge +3 lies 0.08 eV higher and +2 lies 0.05 eV higher, so near that a negative U isn't shown. (+1/0) lies 3.64 eV above the valence-band top and 1.74 eV below the conduction-band bottom. (0/−1) lies 4.06 eV above the valence-band top and 1.32 eV below the conduction-band bottom. (−1/−2) lies 4.22 eV above the valence-band top and 1.16 eV below the conduction-band bottom.", "Counting from the valence-band top, the study from r²SCAN's energies, in HSE06's gap of 4.3 eV, has (+4/+1) at 2.27 eV; (+1/0) at 2.82 eV; (0/−1) at 3.16 eV; (−1/−2) at 3.50 eV. That puts (+4/+1) 2.00 eV, (+1/0) 1.46 eV, (0/−1) 1.12 eV and (−1/−2) 0.78 eV below HSE06's conduction-band bottom.", "At a charge of −2, it has 5 Y at 2.25 to 2.43 Å and 1 O at 2.69 Å, where O had 5 Y at 2.27 to 2.50 Å and 1 O at 2.57 Å. At a charge of −1, with one unpaired electron and 50% of the atoms' spin on one C, it has 5 Y at 2.35 to 2.43 Å and 1 O at 2.50 Å, where O had 5 Y at 2.27 to 2.50 Å and 1 O at 2.57 Å. At a charge of 0, it has 1 O at 1.60 Å and 3 Y at 2.34 to 2.38 Å, where O had 5 Y at 2.27 to 2.50 Å and 1 O at 2.57 Å (of which 2 Y are now 2.51 Å away), and lies 0.4 Å off the site. At a charge of +1, with one unpaired electron and 51% of the atoms' spin on one C, it has 1 O at 1.45 Å and 3 Y at 2.41 to 2.44 Å, where O had 5 Y at 2.27 to 2.50 Å and 1 O at 2.57 Å (of which 2 Y are now 2.59 Å away), and lies 0.5 Å off the site. At a charge of +4, it has 2 O at 1.35 Å, where O had 5 Y at 2.27 to 2.50 Å and 1 O at 2.57 Å (of which 5 Y are now 2.47 to 4.09 Å away and 1 O is now 3.42 Å away), and lies 1.6 Å off the site.", "At a charge of +4, DD-RSH-CAM leaves a force of 1.1 eV/Å, net of any in the perfect cell, on an atom, so that state might gain up to some tenths of an eV by relaxing.", "No charge more positive than +4 was calculated, though it may reach one, so a level may be missing. Only the nearest neighbours are listed, so longer bonds may be left out.", "The charge −1 is stable by only 0.08 eV, which is within this method's error, so it may not be stable at all. In our tests on nine oxides of Zn, Cd or main-group metals, DD-RSH-CAM's gap was always wider than the measured one, by 0.7 eV on average. So this gap may be too wide, and levels may lie nearer one edge or both than is given.", "The remaining notes are on the crystal's structure and ground state.", "The crystal lies 101 meV per atom above another structure of this formula, a measured one (COD 1513300) in space group Ia-3."]}, "run_times": {"this_property": ["Our DFT code, r²SCAN DFPT permittivity and Born charges with their ground state (20 atoms, 36 k-points, further k-points of its own for the field's response): 17 s on 16 vCPUs (AMD EPYC).", "Our DFT code, RPA@r²SCAN dielectric matrix at one q-point with its ground state (20 atoms, 4 k-points, 1,068 empty bands, 150 eV screening cutoff): 45 s on 16 vCPUs (AMD EPYC).", "Our DFT code, DD-RSH-CAM single point (20 atoms, 24 k-points): 58 s on 16 vCPUs (AMD EPYC).", "Our DFT code, DD-RSH-CAM's screened stand-in single point with band energies (20 atoms, 24 k-points, bands at 2 k-points): 55 s on 16 vCPUs (AMD EPYC).", "Our DFT code, r²SCAN single point (20 atoms, 36 k-points): 11 s on 4 vCPUs (AMD EPYC).", "Our DFT code, HSE06 single point with band energies (20 atoms, 24 k-points, bands at 2 k-points): 54 s on 16 vCPUs (AMD EPYC).", "Our DFT code, r²SCAN single point with band energies (20 atoms, 135 k-points, bands at 4 k-points): 18 s on 4 vCPUs (AMD EPYC).", "Our DFT code, r²SCAN DFPT Γ-point phonons, permittivity and Born charges with their ground state (20 atoms, 36 k-points, further k-points of its own for the field's response): 48 s on 16 vCPUs (AMD EPYC).", "pydefect, finite-size charge corrections, 34 runs: 2 to 3 s each on 4 vCPUs (AMD EPYC), summing to 77 s.", "Its runs, timed or not, include those on the perfect crystal, and the semilocal search for the defect's structures."]}}